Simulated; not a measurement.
{"material": "amorphous Al₀.₅Ti₀.₅O₁.₅N₀.₁₇ on 3C-SiC", "family": "amorphous insulators on silicon, germanium and other cubic channels", "design": {"channel": "3C-SiC", "host": "Ti", "guest": "Al", "share": 0.5, "nitrogen": 0.1}, "what": "one cell of amorphous Al₀.₅Ti₀.₅O₁.₅N₀.₁₇", "formula": "Al21Ti21N7O63", "method": "Quenched from the melt with the learned potential PET-MAD, which also gave the vibrations, and relaxed with its cell in r²SCAN (our DFT code). The gap with vibrations is from one snapshot, so its difference from the gap at rest is noisy. A gap is at Γ. It passes over one filled level for every 20 anions, and up to as many empty ones that are spread over fewer than ten atoms. The optical permittivity is from r²SCAN in VASP.", "check_against_measurements": {"summary": "This method failed its check, against internal photoemission from one group on 12 channels and photoemission from seven groups on silicon. Between channels, a change in the insulator's conduction edge over the channel's valence edge was 0.68 eV off (root mean square), where 0.5 was allowed and predicting no change gives 0.70. A change of insulator was 0.69 eV off for electrons, against 0.64, and 0.87 for holes, against 0.92. Without silica, both were about twice as far off as predicting no change. Against internal photoemission, the conduction edges of insulators other than silica lay 0.5 eV too low on silicon, on average, and 0.5 eV too high on germanium. Barriers for holes were 0.7 eV too high on average, and Al₂O₃'s and HfO₂'s on silicon 0.9 to 2.3 eV too high. Nine of the alloy channels weren't compared, SiGe among them. The channel's gap, which the barrier for electrons subtracts, is unchecked, as are the density, the permittivity and the bonds.", "properties": {}}, "caveats": ["By our own rule, a cell is partly crystallised if its cations' strongest Bragg peak is over half a perfect crystal's. Glassy ones have 0.15 to 0.4 of it, and some lie between.", "The hybrid's gaps of these glasses can miss those of real films by about 2 eV either way. Silica's is 9.9 eV against a measured 8.9 (Afanas'ev and Stesmans, 2000)."], "quench_ps": 13.8, "partly_crystallised": false, "density_g_cm3": 3.157, "optical_permittivity_zz": 4.03, "gap_ev": {"r2scan": 3.141, "hse06": 4.059, "dielectric_dependent_pbe0": 4.808, "dielectric_dependent_pbe0_with_vibrations": 4.889}, "cations": {"Al": {"anions_around": 4.476, "median_bond_angstrom": 1.808}, "Ti": {"anions_around": 5.238, "median_bond_angstrom": 1.951}}, "largest_force_left_ev_angstrom": 0.181, "structure_from_learned_potential": {"lattice_angstrom": [[11.191, 0.0, 0.0], [0.0, 11.191, 0.0], [0.0, 0.0, 11.191]], "sites_fractional": [["O", 0.3024, 0.2935, 0.9848], ["O", 0.2023, 0.4407, 0.1451], ["O", 0.0869, 0.2378, 0.0622], ["O", 0.3545, 0.7106, 0.2407], ["Al", 0.4228, 0.3761, 0.3233], ["Al", 0.286, 0.957, 0.0463], ["Al", 0.6725, 0.2642, 0.3075], ["Ti", 0.991, 0.9009, 0.3893], ["O", 0.606, 0.1535, 0.2118], ["O", 0.4074, 0.5192, 0.0966], ["N", 0.9179, 0.1664, 0.8811], ["Ti", 0.4206, 0.5598, 0.7259], ["O", 0.8227, 0.3709, 0.5965], ["O", 0.7844, 0.7819, 0.2539], ["O", 0.676, 0.7359, 0.5379], ["Ti", 0.9174, 0.5825, 0.9204], ["Al", 0.178, 0.2392, 0.6799], ["O", 0.7246, 0.2021, 0.4436], ["N", 0.3944, 0.6016, 0.5528], ["Al", 0.7107, 0.2638, 0.6053], ["O", 0.8275, 0.6458, 0.0493], ["Al", 0.4087, 0.6836, 0.3951], ["O", 0.7828, 0.3244, 0.2146], ["Al", 0.8943, 0.4859, 0.6596], ["O", 0.0433, 0.0566, 0.3596], ["O", 0.9706, 0.7259, 0.87], ["Al", 0.4982, 0.2632, 0.7482], ["O", 0.5724, 0.3787, 0.3306], ["O", 0.4124, 0.06, 0.0513], ["O", 0.0507, 0.4936, 0.9106], ["O", 0.3676, 0.8177, 0.0382], ["O", 0.4888, 0.129, 0.8249], ["O", 0.9561, 0.9415, 0.7725], ["Al", 0.7544, 0.0583, 0.4937], ["O", 0.6766, 0.0933, 0.9744], ["O", 0.3394, 0.3209, 0.4493], ["N", 0.6535, 0.457, 0.0097], ["O", 0.3509, 0.52, 0.3404], ["O", 0.8411, 0.9396, 0.4384], ["Ti", 0.3632, 0.4327, 0.9535], ["Ti", 0.8293, 0.0727, 0.9998], ["Ti", 0.255, 0.4794, 0.5093], ["O", 0.2767, 0.461, 0.6731], ["Ti", 0.2915, 0.7374, 0.5977], ["O", 0.799, 0.1137, 0.6372], ["N", 0.3433, 0.8293, 0.4754], ["O", 0.7377, 0.789, 0.7813], ["O", 0.2744, 0.5386, 0.8703], ["Ti", 0.9729, 0.6956, 0.2552], ["O", 0.1325, 0.2544, 0.2712], ["Ti", 0.7312, 0.7842, 0.1024], ["Al", 0.5476, 0.5741, 0.0463], ["Ti", 0.0684, 0.4561, 0.248], ["O", 0.0746, 0.1129, 0.6627], ["O", 0.4652, 0.9217, 0.846], ["O", 0.87, 0.6364, 0.607], ["O", 0.8885, 0.3968, 0.0058], ["Ti", 0.4611, 0.9445, 0.429], ["Al", 0.426, 0.7768, 0.8929], ["O", 0.0119, 0.8529, 0.2307], ["Ti", 0.033, 0.6894, 0.5715], ["Ti", 0.0089, 0.2971, 0.9341], ["O", 0.2421, 0.1158, 0.4825], ["Al", 0.1884, 0.2528, 0.4218], ["O", 0.1756, 0.636, 0.5095], ["O", 0.249, 0.9586, 0.6978], ["O", 0.1393, 0.7459, 0.7054], ["Ti", 0.1215, 0.8854, 0.7877], ["O", 0.1246, 0.4514, 0.3911], ["N", 0.9733, 0.7192, 0.4137], ["O", 0.8117, 0.5273, 0.7984], ["Ti", 0.7202, 0.6718, 0.6759], ["Al", 0.5329, 0.0348, 0.9471], ["O", 0.6696, 0.3016, 0.7691], ["O", 0.5431, 0.2505, 0.5952], ["Al", 0.8646, 0.8394, 0.8534], ["O", 0.6013, 0.6798, 0.1444], ["O", 0.1428, 0.3233, 0.5542], ["O", 0.9061, 0.094, 0.1419], ["Al", 0.928, 0.0978, 0.7308], ["Al", 0.2849, 0.5741, 0.1976], ["Ti", 0.0583, 0.1048, 0.2029], ["Al", 0.4003, 0.0273, 0.7345], ["Al", 0.2309, 0.2846, 0.1269], ["Al", 0.4077, 0.1773, 0.5296], ["O", 0.6015, 0.8887, 0.0809], ["O", 0.8283, 0.8997, 0.9931], ["O", 0.1187, 0.3179, 0.8014], ["Ti", 0.4792, 0.8114, 0.1822], ["Al", 0.1509, 0.4797, 0.7828], ["O", 0.4475, 0.0236, 0.5852], ["O", 0.4222, 0.9515, 0.2522], ["Ti", 0.6445, 0.4443, 0.8407], ["N", 0.4702, 0.4098, 0.8221], ["N", 0.5408, 0.7843, 0.351], ["O", 0.0784, 0.885, 0.5359], ["O", 0.1882, 0.9186, 0.9239], ["Al", 0.1646, 0.0132, 0.5678], ["O", 0.188, 0.0323, 0.1437], ["O", 0.5089, 0.6463, 0.9127], ["O", 0.0449, 0.5273, 0.671], ["O", 0.4516, 0.1186, 0.3852], ["Ti", 0.4562, 0.1193, 0.2157], ["O", 0.598, 0.562, 0.7079], ["O", 0.3332, 0.199, 0.685], ["Ti", 0.6938, 0.8189, 0.4029], ["Ti", 0.7894, 0.4472, 0.1196], ["O", 0.9163, 0.5232, 0.2307], ["O", 0.124, 0.6206, 0.2252], ["O", 0.6309, 0.9655, 0.4578], ["O", 0.3676, 0.2679, 0.2139], ["O", 0.372, 0.7238, 0.7507]]}, "structure_after_r2scan": {"lattice_angstrom": [[11.151, 0.017, -0.406], [0.017, 11.388, -0.156], [-0.406, -0.156, 11.106]], "sites_fractional": [["O", 0.3165, 0.3003, 0.9755], ["O", 0.2084, 0.4362, 0.1436], ["O", 0.1098, 0.2235, 0.0442], ["O", 0.3533, 0.7077, 0.2397], ["Al", 0.4261, 0.3717, 0.339], ["Al", 0.2774, 0.9629, 0.0403], ["Al", 0.6719, 0.266, 0.3075], ["Ti", 0.9854, 0.8797, 0.3811], ["O", 0.6007, 0.1592, 0.2036], ["O", 0.418, 0.5276, 0.0899], ["N", 0.909, 0.1839, 0.8793], ["Ti", 0.4207, 0.5693, 0.7271], ["O", 0.8087, 0.3697, 0.6016], ["O", 0.7737, 0.8294, 0.2618], ["O", 0.6718, 0.7652, 0.5629], ["Ti", 0.9283, 0.57, 0.942], ["Al", 0.161, 0.2044, 0.6787], ["O", 0.7271, 0.1992, 0.4417], ["N", 0.4171, 0.5928, 0.5537], ["Al", 0.706, 0.2585, 0.6056], ["O", 0.8744, 0.6289, 0.0983], ["Al", 0.422, 0.6816, 0.4036], ["O", 0.7714, 0.3278, 0.2129], ["Al", 0.8846, 0.4825, 0.6667], ["O", 0.0301, 0.0512, 0.3385], ["O", 0.9723, 0.711, 0.8983], ["Al", 0.5199, 0.2624, 0.7635], ["O", 0.5759, 0.3759, 0.3464], ["O", 0.4003, 0.0653, 0.0519], ["O", 0.0523, 0.4789, 0.8979], ["O", 0.3569, 0.8237, 0.0311], ["O", 0.4838, 0.1331, 0.8315], ["O", 0.9254, 0.9503, 0.8061], ["Al", 0.763, 0.0599, 0.4906], ["O", 0.6799, 0.0884, 0.9675], ["O", 0.3444, 0.325, 0.4635], ["N", 0.6732, 0.4858, 0.0096], ["O", 0.3625, 0.5184, 0.3376], ["O", 0.8583, 0.9427, 0.4638], ["Ti", 0.3716, 0.4376, 0.9442], ["Ti", 0.8341, 0.07, 0.9823], ["Ti", 0.2804, 0.5058, 0.5127], ["O", 0.2732, 0.4566, 0.6619], ["Ti", 0.2585, 0.7938, 0.589], ["O", 0.7887, 0.116, 0.6407], ["N", 0.3615, 0.8203, 0.4783], ["O", 0.7393, 0.7691, 0.8125], ["O", 0.2704, 0.535, 0.8615], ["Ti", 0.9799, 0.672, 0.2447], ["O", 0.1242, 0.2616, 0.2638], ["Ti", 0.716, 0.8275, 0.1091], ["Al", 0.5514, 0.5901, 0.035], ["Ti", 0.0833, 0.4388, 0.2609], ["O", 0.0643, 0.0804, 0.7013], ["O", 0.4592, 0.9252, 0.8471], ["O", 0.8532, 0.6254, 0.6106], ["O", 0.9184, 0.3964, 0.0331], ["Ti", 0.4669, 0.9464, 0.4327], ["Al", 0.4059, 0.7851, 0.8818], ["O", 0.0138, 0.8237, 0.2268], ["Ti", 0.0182, 0.6681, 0.5723], ["Ti", 0.0164, 0.2987, 0.9293], ["O", 0.2649, 0.1189, 0.4273], ["Al", 0.1946, 0.2676, 0.4172], ["O", 0.1784, 0.648, 0.5262], ["O", 0.2579, 0.9399, 0.6924], ["O", 0.0704, 0.7851, 0.6806], ["Ti", 0.1112, 0.9286, 0.7635], ["O", 0.142, 0.4253, 0.4147], ["N", 0.9592, 0.716, 0.4146], ["O", 0.8211, 0.5197, 0.8095], ["Ti", 0.7152, 0.6745, 0.6845], ["Al", 0.5271, 0.0359, 0.9577], ["O", 0.6794, 0.302, 0.7841], ["O", 0.5415, 0.2426, 0.6067], ["Al", 0.8725, 0.8272, 0.8769], ["O", 0.5993, 0.707, 0.1274], ["O", 0.1011, 0.2108, 0.5276], ["O", 0.9092, 0.1062, 0.1259], ["Al", 0.9114, 0.093, 0.7431], ["Al", 0.2948, 0.5661, 0.1932], ["Ti", 0.0634, 0.1126, 0.191], ["Al", 0.3959, 0.031, 0.7302], ["Al", 0.2457, 0.2886, 0.1107], ["Al", 0.4059, 0.1727, 0.5263], ["O", 0.5875, 0.9203, 0.0872], ["O", 0.8273, 0.8959, 0.0102], ["O", 0.1154, 0.3095, 0.7827], ["Ti", 0.467, 0.8095, 0.1867], ["Al", 0.15, 0.4655, 0.7702], ["O", 0.4513, 0.0215, 0.5838], ["O", 0.42, 0.9502, 0.2569], ["Ti", 0.6566, 0.4506, 0.8426], ["N", 0.4784, 0.4136, 0.8207], ["N", 0.5476, 0.7776, 0.3515], ["O", 0.1209, 0.9065, 0.4893], ["O", 0.1769, 0.944, 0.9101], ["Al", 0.1323, 0.0596, 0.4675], ["O", 0.182, 0.02, 0.1465], ["O", 0.4883, 0.653, 0.9001], ["O", 0.0387, 0.5156, 0.6586], ["O", 0.4764, 0.1221, 0.39], ["Ti", 0.4551, 0.1183, 0.2225], ["O", 0.6007, 0.5656, 0.718], ["O", 0.3141, 0.1724, 0.6707], ["Ti", 0.6993, 0.8221, 0.4148], ["Ti", 0.8073, 0.4478, 0.1313], ["O", 0.9332, 0.4932, 0.2683], ["O", 0.1306, 0.6027, 0.2387], ["O", 0.6381, 0.9688, 0.4486], ["O", 0.3662, 0.2661, 0.2224], ["O", 0.3422, 0.7272, 0.7375]]}, "run_times": ["r²SCAN and HSE06 on the channel's crystal in our DFT code (8 atoms): 9 s on 16 vCPUs (AMD EPYC).", "melt, quench and vibrations of the glass with PET-MAD, 6 runs (112 atoms): 2,227 to 2,305 s each on 4 vCPUs (AMD EPYC).", "r²SCAN relaxation of the glass in our DFT code, 6 runs (112 atoms): 220 to 938 s each on 16 vCPUs (AMD EPYC).", "levels of the glass in our DFT code, once with HSE06 and twice with dielectric-dependent PBE0, 6 runs (112 atoms): 280 to 652 s each on 16 vCPUs (AMD EPYC).", "melt and quench of the insulator on the channel with PET-MAD, 10 runs (240 atoms): 618 to 1,605 s each on 16 vCPUs (AMD EPYC, Intel Xeon).", "r²SCAN relaxation of the stack in our DFT code, 10 runs (240 atoms): 84 to 164 s each on 16 vCPUs (AMD EPYC, Intel Xeon)."]}